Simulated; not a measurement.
{"formula": "AcGa3(BO3)4", "space_group": "R32", "property": "band gap", "method": {"name": "HSE06, without phonons or spin–orbit coupling, but for the values that name the coupling", "program": "dft"}, "notes": ["The change that spin–orbit coupling makes to the gap is from HSE06 made self-consistent with it."], "values": {"band_gap_eV": 6.24, "gap_type": "direct", "valence_top_at": "Γ", "conduction_bottom_at": "Γ", "least_direct_gap_eV": 6.24, "band_gap_with_spin_orbit_eV": 6.2, "least_direct_gap_with_spin_orbit_eV": 6.2}, "structure": {"cell": {"a": 9.578, "c": 7.645}, "sites": [["Ga", "9d", 0.5538, 0, 0], ["Ac", "3a", 0, 0, 0], ["B", "3b", 0, 0, 0.5], ["B", "9e", 0.4413, 0, 0.5], ["O", "9e", 0.5876, 0, 0.5], ["O", "9e", 0.8545, 0, 0.5], ["O", "18f", 0.0297, 0.2206, 0.1944]], "relaxed_in": "r²SCAN", "starting_structure": "a calculated one from the Alexandria database"}, "ground_state": {"method": "r²SCAN", "program": "dft", "energy_above_hull_meV_per_atom": 34, "band_gap_eV": 5.07, "band_gap_with_spin_orbit_eV": 5.04, "magnetic_order": "none"}, "notes_on_the_results": {"on_the_method": {"known_error": "In our tests on 19 crystals other than halides to which it gave over 6 eV, HSE06 missed the measured gap, mostly an edge of absorption, by 0.65 eV on average, and was usually too narrow."}}, "run_times": {"this_property": ["HSE06 single point with band energies (20 atoms, 3×3×3 k-mesh, bands at 5 k-points): 38 s on 16 vCPUs (Intel Xeon).", "HSE06 single point (20 atoms, 3×3×3 k-mesh): 24 s on 16 vCPUs (Intel Xeon).", "HSE06+SOC single point (20 atoms, 3×3×3 k-mesh): 2.0 min on 32 vCPUs (Intel Xeon).", "Together these used 82 vCPU-minutes."]}}